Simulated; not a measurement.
{"formula": "Na3Mg2MoO6", "space_group": "C2/m", "property": "altermagnetism and spin splitting", "method": {"name": "r²SCAN+U (U = 2.7 eV on Mo)", "program": "dft", "known_error": "Its classing of a given order agreed with a second analysis for all 137 antiferromagnets in our tests, so it is as sure as the calculated order and structure."}, "notes": ["The remaining notes are on the crystal's structure and ground state.", "The gap in r²SCAN+U may be too narrow, but a U on Mo or W can also open a gap in a crystal that is really a metal.", "r²SCAN+U can choose the wrong magnetic order, or give one to a crystal that really has none.", "A U can give moments to a compound with one d electron that really has none, as it does the metal SrVO₃, and VO₂, whose ions really pair."], "values": {"is_altermagnet": false, "largest_spin_moment_within_a_sphere_μB": 0.54}, "structure": {"cell": {"a": 5.252, "b": 9.266, "c": 5.607, "beta": 108.03}, "sites": [["Na", "2a", 0, 0, 0], ["Na", "4g", 0, 0.3266, 0], ["Mg", "4h", 0, 0.1709, 0.5], ["Mo", "2d", 0, 0.5, 0.5], ["O", "4i", 0.2575, 0, 0.6977], ["O", "8j", 0.2291, 0.3397, 0.7053]], "relaxed_in": "r²SCAN+U (U = 2.7 eV on Mo)", "starting_structure": "a calculated one from the Alexandria database"}, "ground_state": {"method": "r²SCAN+U", "program": "dft", "energy_above_hull_meV_per_atom": 12, "magnetic_order": "antiferromagnetic"}, "notes_on_the_results": {"notes": ["In the calculated order, spins are parallel out to 5.33 Å, and opposed in all of the Mo–Mo pairs at 5.61 Å and in all at 6.39 Å. The real crystal's pattern can be another.", "It isn't an altermagnet, since a translation takes one spin's atoms to the other's, which makes the two spins' bands the same at every k-point. None of the orders that were searched is one."]}}